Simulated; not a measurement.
{"formula": "Ni2MnSb", "space_group": "Fm-3m", "property": "magnetic ground state among collinear orders", "method": {"name": "r²SCAN", "program": "dft", "known_error": "On metals of V to Ni other than oxides and halides in our tests, it told rightly whether a magnet has a net moment or is an antiferromagnet in 82 of 96, made strong magnets' net moments 14% too large on average, and gave moments to 13 of 22 that have no magnetic order."}, "notes": ["The moments are spins alone, and a site's is that within a sphere whose radius is about 0.4 of its atom's shortest bond.", "The values with spin–orbit coupling rest on a further run, with no atom moved and the spins started along c. All the others leave it out.", "Moments that are too large can reverse the polarisation's sign, as they do in iron.", "In our tests r²SCAN made most magnetic metals' net moments too large, a few by over half. A weak moment can be several times too large, and even a large one may not be real."], "caution": "Some of these results are doubtful; see the notes after them.", "values": {"magnetic_order": "ferromagnetic", "kind_of_order_is_decided_in_this_method": true, "net_moment_μB_per_formula_unit": 4.33, "magnetisation_T": 0.92, "site_moments_μB": {"Ni": 0.2, "Mn": 3.86}, "spin_polarisation_at_fermi_level_percent": -20, "with_spin_orbit": {"sizes_of_spin_moments_μB": {"Ni": 0.19, "Mn": 3.86}, "net_spin_moment_μB_per_formula_unit": 4.3}, "without_it_on_the_same_k_points": {"sizes_of_spin_moments_μB": {"Ni": 0.19, "Mn": 3.86}, "net_spin_moment_μB_per_formula_unit": 4.3}, "list_of_orders": [{"order": "parallel spins", "energy_meV_per_magnetic_atom": 0}, {"order": "spins opposed in 1/4 of the Mn–Mn pairs at 4.26 Å and half at 6.03 Å", "energy_meV_per_magnetic_atom": 20}, {"order": "spins opposed in 2/3 of the Mn–Mn pairs at 4.26 Å and none at 6.03 Å", "energy_meV_per_magnetic_atom": 63}, {"order": "spins opposed in half of the Mn–Mn pairs at 4.26 Å and all at 6.03 Å", "energy_meV_per_magnetic_atom": 69}]}, "measured": ["The measured magnetic order of its Mn atoms is ferromagnetic (quoted by Samanta et al., Journal of Physics D: Applied Physics, 2020).", "A real order can be non-collinear, or repeat over a longer distance than any of the few arrangements that are calculated.", "Measured: saturation moment per atom 0.805 μB (low-temperature magnetization).", "Measured: saturation moment per atom 0.825 μB.", "Measured: saturation moment per atom 0.8175 μB (low-temperature magnetization).", "Measured: saturation moment per atom 0.88 μB (L21, spontaneous magnetisation at 4.2 or 5 K).", "Measured: saturation moment per atom 0.88 μB (L2_1)."], "structure": {"cell": {"a": 6.029}, "sites": [["Ni", "8c", 0.25, 0.25, 0.25], ["Mn", "4a", 0, 0, 0], ["Sb", "4b", 0.5, 0.5, 0.5]], "relaxed_in": "r²SCAN", "starting_structure": "a measured one from the Crystallography Open Database"}, "ground_state": {"method": "r²SCAN", "program": "dft", "energy_above_hull_meV_per_atom": 109}, "notes_on_the_results": {"notes": ["By their coarse meshes of k-points, the list's energies can be several meV off.", "The polarisation is averaged over about 0.1 eV, and is negative since it favours the minority spin.", "This is the lowest state found from five collinear starts. The list's distances and energies, per Mn, are from rougher runs with fewer k-points, on the structure relaxed from parallel spins. With the two compared states relaxed and with the full k-points, the best other state lies 7.9 meV per Mn higher. The best other state turns over less often than the simplest orders do, as with two layers up and two down. Against parallel spins, one of the simplest lies at +30 meV per Mn with the full k-points, and any that had only a rougher run may lie lower. The list leaves out further states, from +95 up."]}}